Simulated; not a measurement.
{"formula": "BaCu(SO4)2", "space_group": "P-1", "property": "relaxed structure and formation energy", "method": {"name": "r²SCAN", "program": "dft", "known_error": "On oxides and halides in our tests, it missed measured formation enthalpies by 0.07 eV per atom and volumes by 1% on average. Its competing phases and elements may have used any of our builds. Put on one zero, their energies agreed within 0.13 meV per atom in nine of ten, but about one magnetic run in fifty ended in another state."}, "notes": ["A learned potential took the relaxation's first steps, and DFT finished it. No distortion of lower symmetry was looked for, except any that an order of spins or orbitals brings, so the crystal may be unstable against one.", "The hull is built from a list of measured and predicted phases of these elements, in the same method. Most of those were relaxed by a learned potential and then loosely by DFT, which in a few left the potential's cell as it was.", "In our tests the cohesive energies of 22 transition metals missed by 0.4 eV per atom on average, and a compound carries its elements' errors in proportion.", "A label such as O1 counts that element's sites, in the structure's order.", "The formation energy is relative to bcc Ba, fcc Cu, orthorhombic S₈ and O₂ molecules.", "Our list of phases has no other structure of this formula, so none was compared.", "Its gap is called direct or indirect in the zone of the magnetic cell, which is twice as large as the crystal's primitive cell and folds its bands.", "r²SCAN can choose the wrong magnetic order, or give one to a crystal that really has none."], "caution": "Some of these results are doubtful; see the notes after them.", "structure": {"cell": {"a": 4.765, "b": 4.898, "c": 7.852, "alpha": 87.91, "beta": 72.66, "gamma": 61.83}, "sites": [["Ba", "1a", 0, 0, 0], ["Cu", "1g", 0, 0.5, 0.5], ["S", "2i", 0.4954, 0.2619, 0.7283], ["O", "2i", 0.1763, 0.7396, 0.3343], ["O", "2i", 0.2421, 0.5195, 0.6612], ["O", "2i", 0.3725, 0.3291, 0.9281], ["O", "2i", 0.4658, 0.0424, 0.3197]], "relaxed_in": "r²SCAN", "before_relaxation": {"source": "a calculated one from the Alexandria database", "space_group": "R-3", "cell": {"a": 4.929, "c": 22.616}, "sites": [["Ba", "3a", 0, 0, 0], ["Cu", "3b", 0, 0, 0.5], ["S", "6c", 0, 0, 0.242], ["O", "6c", 0, 0, 0.3086], ["O", "18f", 0.0164, 0.2966, 0.2225]]}}, "values": {"formation_energy_eV_per_atom": -1.807, "energy_above_hull_meV_per_atom": 28, "cohesive_energy_eV_per_atom": 4.69, "band_gap_eV": 1.31, "gap_is_direct": true, "least_direct_gap_eV": 1.31, "density_g_per_cm3": 4.26, "volume_Å3_per_atom": 12.75, "magnetic_order": "antiferromagnetic", "kind_of_order_is_decided_in_this_method": true, "net_moment_μB_per_formula_unit": 0.0, "dimensions_of_bonding": 3, "is_polar": false, "nearest_neighbours_Å": {"S–O": 1.46, "Cu–O": 1.98, "Ba–O": 2.85}, "neighbours": {"Ba": "12 O at 2.85 to 3.16 Å [distorted BaO₁₂ cuboctahedron]", "Cu": "6 O (2 at 1.98, 2 at 1.99 and 2 at 2.37 Å) [CuO₆ octahedron, uneven bonds, angles 86 to 94°]", "S": "4 O (1 at 1.46 and 3 at 1.49 Å)", "O1 and O2": "1 S at 1.49 Å, 1 Cu at 1.98 to 1.99 Å (S–O–Cu 130 to 134°) and 1 Ba at 3.05 to 3.16 Å", "O3": "1 S at 1.49 Å and 3 Ba (1 at 2.85, 1 at 2.87 and 1 at 2.88 Å)", "O4": "1 S at 1.46 Å, 1 Cu at 2.37 Å (S–O–Cu 132°) and 1 Ba at 2.92 Å"}, "shortest_distances_of_other_pairs_Å": {"Ba–S": 3.38}, "lowest_mixture_of_other_formulas": [{"formula": "BaSO4", "space_group": "Pnma", "share_of_atoms": 0.5, "formation_energy_eV_per_atom": -2.453, "structure_is_from": "the Materials Project"}, {"formula": "CuSO4", "space_group": "Pnma", "share_of_atoms": 0.5, "formation_energy_eV_per_atom": -1.219, "structure_is_from": "the Materials Project"}], "energy_above_that_mixture_meV_per_atom": 28}, "notes_on_the_results": {"notes": ["The crystal's relaxation began in space group R-3 with 12 atoms in the primitive cell, and didn't keep that symmetry.", "Through its 12 O, Ba shares edges with 6 Ba and 6 S, and corners with 6 Cu. Through its 6 O, Cu shares corners with 6 Ba and 6 S. Through its 4 O, S shares edges with 3 Ba, and corners with 3 Cu.", "Without a U, the gap in r²SCAN of a compound with moments on an open d shell can be several times too narrow."]}, "run_times": {"relaxation_and_ground_state": ["The learned potential PET-MAD, first guess at the structure, which DFT may not use (12 atoms): 15 s on 4 vCPUs (AMD EPYC).", "r²SCAN single point, 7 runs (12 atoms): from 8 s to 16 s (both of those: 81 k-points, spin-polarised, light settings) on 4 vCPUs (AMD EPYC), summing to 84 s.", "r²SCAN single point, 8 runs (spin-polarised): from 14 s (24 atoms, 98 k-points, light settings) to 29 s (24 atoms, 128 k-points) on 16 vCPUs (AMD EPYC), summing to 2.7 min.", "r²SCAN relaxation, 3 runs (spin-polarised): from 15 s (12 atoms, 256 k-points, 5 steps) to 47 s (24 atoms, 72 k-points, 13 steps) on 16 vCPUs (AMD EPYC), summing to 1.8 min.", "r²SCAN single point with band energies, 3 runs (24 atoms, 128 k-points, spin-polarised): from 31 s (bands at 59 k-points) to 83 s (bands at 146 k-points) on 16 vCPUs (AMD EPYC), summing to 2.4 min.", "Together these used 1.9 vCPU-hours."]}}